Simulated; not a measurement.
{"formula": "CsRb2VSe4", "space_group": "I-42m", "property": "band gap", "method": {"name": "HSE06, without phonons or spin–orbit coupling, but for the values that name the coupling", "program": "dft", "known_error": "We have no test on such crystals, and in our tests on other compounds of early transition metals HSE06 was usually wider than the measured gap, mostly an edge of absorption, by 0.4 to 1.0 eV."}, "notes": ["Coordinates of k are in the reciprocal axes of the conventional cell."], "structure": {"cell": {"a": 8.146, "c": 8.502}, "sites": [["Cs", "2a", 0, 0, 0], ["Rb", "4c", 0, 0.5, 0], ["V", "2b", 0, 0, 0.5], ["Se", "8i", 0.1621, 0.1621, 0.3446]], "relaxed_in": "r²SCAN+rVV10", "starting_structure": "a calculated one from the Open Quantum Materials Database"}, "values": {"band_gap_eV": 2.12, "gap_type": "direct", "valence_top_at": "zone-boundary point k = (0, 0, 1)", "conduction_bottom_at": "zone-boundary point k = (0, 0, 1)", "least_direct_gap_eV": 2.12, "band_gap_with_spin_orbit_eV": 2.08}, "ground_state": {"method": "r²SCAN+rVV10", "program": "dft", "energy_above_hull_meV_per_atom": 72, "band_gap_eV": 1.45, "magnetic_order": "none"}, "notes_on_the_results": {"notes": ["The gap with spin–orbit coupling is HSE06's, less the 0.04 eV that the coupling takes from the gap in r²SCAN on this structure."]}, "run_times": {"this_property": ["HSE06 single point (8 atoms, 4×4×4 k-mesh): 25 s on 16 vCPUs (Intel Xeon).", "r²SCAN single point, 2 runs (8 atoms): 10 s (32 k-points) and 20 s (192 k-points) on 4 vCPUs (Intel Xeon).", "r²SCAN single point with band energies, 2 runs (8 atoms, 32 k-points): 11 s (bands at 3 k-points) and 24 s (bands at 37 k-points) on 4 vCPUs (Intel Xeon).", "r²SCAN+SOC single point with band energies (8 atoms, 32 k-points, with a search for the band edges over many further k-points): 41 s on 16 vCPUs (Intel Xeon).", "Together these used 22 vCPU-minutes.", "Of these, the runs added for a study of the band edges with spin–orbit coupling (methods run: r²SCAN, r²SCAN+SOC) used 15 vCPU-minutes.", "A calculation may also rest on runs that weren't added for it."]}}